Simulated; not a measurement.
{"formula": "MgZn", "space_group": "Pnma", "property": "plasma frequency and Fermi velocity", "method": {"name": "r²SCAN", "program": "The DFT code and BoltzTraP2 26.3.1", "known_error": "In our tests on 28 metals, its plasma frequencies missed the measured ones by 13% in the median and were mostly too high, most of all in the magnets Fe and FeSn, at 1.7 and 2.6 times the measured."}, "notes": ["BoltzTraP2 interpolated the bands from 4320 irreducible k-points. The sums over the Fermi surface are at 300 K, without spin–orbit coupling. The plasma frequency is Drude's, unscreened. All electrons are taken to have one mean free path λ, which isn't calculated. Correlations that make electrons heavier are left out."], "values": {"plasma_frequency_eV": 6.6, "rms_fermi_velocity_1e5_m_per_s": 10.4, "resistivity_times_mean_free_path_1e-16_ohm_m2": 12.4, "lowest_plasma_frequency_eV": 6.03, "highest_plasma_frequency_eV": 7.15, "resistivity_times_mean_free_path_along_best_axis_1e-16_ohm_m2": 11.0, "resistivity_times_mean_free_path_along_worst_axis_1e-16_ohm_m2": 14.9}, "structure": {"cell": {"a": 5.758, "b": 4.412, "c": 5.571}, "sites": [["Mg", "4c", 0.1444, 0.25, 0.1317], ["Zn", "4c", 0.0471, 0.25, 0.6305]], "relaxed_in": "r²SCAN", "starting_structure": "a calculated one from the Alexandria database"}, "ground_state": {"method": "r²SCAN", "program": "dft", "energy_above_hull_meV_per_atom": 44, "magnetic_order": "none"}, "notes_on_the_results": {"notes": ["The plasma frequency is 7.15 eV along a, 6.58 along b and 6.03 along c, with a root mean square of 6.60. On their own k-mesh, these sums have 0.27 states per eV and atom at the Fermi level.", "The resistivity times λ is 11.0 × 10⁻¹⁶ Ω m² along a, 11.8 along b and 14.9 along c, with a harmonic mean of 12.4.", "The remaining notes are on the crystal's structure and ground state.", "Another structure of this formula, one built by analogy with a form of MgCo, in space group Fd-3m, lies 41 meV per atom below the crystal."]}, "run_times": {"this_property": ["r²SCAN single point with band energies (8 atoms, 300 k-points, bands at 100 k-points): 15 s on 4 vCPUs (Intel Xeon).", "r²SCAN single point with band energies, 12 runs (8 atoms, 300 k-points): from 8 s (bands at 320 k-points) to 30 s (bands at 1,080 k-points) on 16 vCPUs (Intel Xeon), summing to 3.0 min.", "BoltzTraP2, band interpolation and Boltzmann transport, 4 runs (8 atoms): from 9 s (6 bands, 100 irreducible k-points) to 21 s (8 bands, 1,595 irreducible k-points) on 4 vCPUs (AMD EPYC), summing to 52 s.", "BoltzTraP2, band interpolation and Boltzmann transport (8 atoms, 8 bands, 4,320 irreducible k-points): 74 s on 32 vCPUs (AMD EPYC).", "Together these used 92 vCPU-minutes."]}}